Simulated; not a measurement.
{"material": "amorphous SiO₂/largely crystalline HfO₂ with an oxide layer of Bi, at 10.9×10¹⁴ cations/cm²", "family": "thinner and thicker dipole layers between amorphous silica and largely crystalline hafnia", "design": {"dopant": "Bi", "codopant": null, "share": 50, "cations": 12}, "added_cations_1e14_per_cm2": {"Bi": 10.88}, "method": "Learned potentials made this structure. NEP89 quenched the two films, and PET-MAD relaxed them, and then, with every mass set to 25 u, melted the middle of the stack at 5000 K, held it at 3200 K for 4.5 ps, cooled it to 1400 K in 9 ps and then to 100 K, and relaxed it. r²SCAN at 500 eV (PAW, Γ point, dipole correction) then relaxed it for up to 12 steps, towards 0.12 eV/Å. Atoms tagged 0 stayed where the potentials put them, and those tagged 2 moved as one body. The undoped stacks' and crystalline oxides' values were calculated beforehand in the DFT code, with the same PAW files. A threshold shift is the vacuum step of a blank, which is the same stack with a layer of HfO₂, less this stack's. The blank's layer has as many cations as this one. What HSE06 adds to the blank is taken from a blank with eight. No cell was tested for whether bonds still join the silica to the hafnia.", "check_against_measurements": "At this dose the method failed its check. With La, Al and Y, mean shifts from the blank were 0.37 V off, where predicting no shift gives 0.29, though the three came out in the measured order. From the stack with no layer, which wasn't the check's zero, they were 0.20 V off. The measured values were interpolated or scaled from other doses, and the other elements and quantities are unchecked at this one. No measured shift was compared for Bi.", "limits": "There is no silicon channel, gate metal or fixed charge, and the layer was put at the interface by hand. The potentials have no explicit long-range electrostatics. PET-MAD's energies favour large dipoles more than r²SCAN's do, so it probably exaggerates differences between layers. The slab's free faces can set its gap. The melt's height is fixed by an assumed volume for each oxide, which the added thickness mostly repeats.", "note": "This is one small glass. Its step scatters from glass to glass by 0.6 to 1.2 V, depending on the layer, so only the mean of many is a prediction. A state's shares are as the DFT code divides it among the atoms, and another division would give other shares.", "zero_of_the_shifts": "The blank only adds HfO₂ to HfO₂, which should shift nothing, yet its vacuum step lies 0.41 ± 0.05 V from that of the stack with no layer, for an unknown cause. So the zero of these shifts is unsure by about that much, and those from the blank were mostly more negative than the measured ones.", "threshold_shift_of_all_cells_V": {"mean": -0.987, "standard_error": 0.062, "cells": 127, "mean_from_the_stack_with_no_layer": -0.577}, "r2SCAN": {"vacuum_step_hafnia_less_silica_eV": -1.927, "slab_gap_eV": 2.763, "highest_filled_state_shares": {"O": 0.81, "Si": 0.02, "Hf": 0.01, "Bi": 0.16}, "lowest_empty_state_shares": {"O": 0.39, "Si": 0.0, "Hf": 0.05, "Bi": 0.56}, "threshold_shift_V": 0.012, "largest_force_left_eV_per_angstrom": 0.11, "dopants": {"Bi": {"effective_coordination_number": 3.67, "oxygen_bond_angstrom": 2.186, "share_of_its_oxygens_on_Si": 0.24, "share_of_its_oxygens_on_Hf": 0.58}}, "Si_O_Si_bridges": 44, "oxygens_on_one_Si": 9, "O_O_bonds": 0}, "structure_from_the_learned_potentials": {"cell_angstrom": [10.5, 10.5, 31.0], "elements": "O Si Si Si O O O Si O O O Si Si O Si O Si Si Si O Si O O Si O O O Si Si O O O O O Si O O Si O O Si O O O O Si O O Si O O O O Si O Si O O O Si Si O O Si O O O O O O O O O O O O O O O Hf O O O Hf O O O Hf O O Hf O Hf O O O O Hf O O O Hf O O Hf O O Hf Hf Hf O O O Hf O Hf O O O O O Hf Hf Hf Hf O O O Hf Hf O O Hf O O O Hf Hf Hf O Hf O O O Bi O Bi Bi Bi O O O O O Bi O O Bi O O O O Bi O Bi Bi O O Bi Bi O O O Bi", "tags": "001111000001101110010001101001100011101001111100110101001111100011011110122121111112121212212111211222211221211221212212121221111222122211212221111111111111111111111111111111", "positions_angstrom": [[3.377, 3.662, 5.708], [4.443, 4.417, 6.691], [6.936, 6.218, 8.998], [4.524, 1.812, 11.12], [4.94, 4.82, 18.812], [1.506, 7.246, 11.811], [4.053, 10.207, 8.156], [3.452, 9.07, 7.153], [10.32, 10.194, 5.521], [0.429, 7.787, 6.804], [9.6, 4.135, 7.019], [5.056, 8.313, 11.916], [5.2, 10.176, 9.281], [0.727, 4.237, 5.064], [5.755, 9.395, 17.438], [5.46, 1.502, 12.392], [0.526, 8.347, 11.074], [1.226, 7.245, 8.153], [0.24, 4.218, 8.138], [2.331, 4.902, 12.564], [5.361, 7.169, 6.636], [0.87, 9.965, 7.976], [9.397, 2.346, 5.03], [7.893, 8.383, 11.123], [0.795, 1.272, 9.82], [4.699, 8.564, 6.249], [8.017, 1.99, 9.909], [9.644, 3.925, 5.432], [10.428, 0.563, 8.651], [1.039, 9.866, 11.51], [9.19, 10.26, 9.225], [4.219, 6.012, 6.569], [7.773, 5.666, 7.663], [6.551, 6.678, 5.644], [1.566, 0.925, 11.202], [7.896, 4.822, 9.997], [10.168, 3.636, 9.51], [0.819, 9.331, 6.476], [3.238, 8.693, 15.747], [2.749, 7.837, 7.991], [1.814, 3.294, 5.91], [7.758, 7.387, 9.869], [3.174, 0.897, 11.148], [4.945, 9.045, 10.444], [4.271, 3.385, 10.804], [2.746, 6.177, 11.625], [6.019, 4.172, 6.299], [0.948, 5.666, 8.249], [7.784, 0.377, 9.692], [6.719, 10.211, 8.662], [9.992, 1.498, 7.398], [9.466, 8.204, 11.64], [1.41, 1.772, 5.5], [4.293, 4.606, 9.7], [2.364, 9.515, 6.025], [7.235, 5.285, 6.154], [3.02, 5.553, 10.152], [5.288, 1.194, 9.852], [0.604, 7.903, 9.532], [2.109, 3.361, 13.113], [8.725, 3.476, 10.233], [4.112, 3.984, 8.216], [5.928, 7.349, 8.164], [10.37, 1.303, 5.816], [5.627, 5.488, 9.753], [1.341, 2.237, 12.176], [1.483, 3.366, 7.508], [7.606, 10.016, 11.087], [6.666, 7.896, 12.129], [8.984, 3.464, 11.857], [4.751, 0.204, 17.703], [8.346, 4.826, 5.037], [2.779, 4.466, 21.182], [3.256, 5.31, 24.152], [10.255, 0.06, 24.149], [2.395, 2.11, 17.008], [6.755, 7.838, 23.962], [4.941, 3.167, 16.806], [5.132, 3.642, 21.58], [1.472, 5.76, 20.181], [3.187, 6.644, 19.565], [0.032, 2.98, 21.15], [9.278, 0.372, 19.62], [10.256, 3.836, 25.538], [6.541, 6.259, 20.201], [8.504, 2.543, 25.909], [1.108, 1.147, 19.391], [1.506, 1.173, 24.432], [3.544, 0.436, 20.462], [5.005, 7.795, 25.918], [3.256, 3.835, 25.535], [5.053, 6.625, 22.282], [5.007, 1.172, 24.432], [7.956, 3.951, 21.814], [0.626, 9.626, 21.748], [1.967, 0.361, 14.476], [3.254, 2.584, 23.948], [0.07, 0.953, 21.115], [8.463, 8.582, 20.999], [1.51, 4.983, 25.969], [3.256, 0.057, 24.146], [8.506, 6.428, 24.449], [1.505, 2.542, 25.902], [10.059, 3.975, 16.69], [7.531, 10.293, 20.222], [8.506, 10.239, 25.966], [10.256, 5.312, 24.156], [6.908, 7.433, 21.774], [10.255, 9.092, 25.544], [2.893, 0.755, 18.605], [1.038, 7.468, 16.908], [5.006, 2.542, 25.904], [10.248, 2.588, 23.951], [3.083, 7.468, 17.51], [5.006, 4.982, 25.967], [10.247, 7.924, 21.745], [10.247, 7.839, 23.963], [8.503, 7.796, 25.924], [4.963, 1.163, 22.353], [6.754, 2.586, 23.949], [1.783, 1.434, 22.296], [8.505, 1.176, 24.434], [6.769, 2.436, 21.798], [5.008, 6.424, 24.445], [6.757, 3.835, 25.537], [9.893, 5.203, 20.101], [3.551, 2.614, 19.401], [8.349, 1.037, 22.096], [4.552, 5.388, 20.755], [3.256, 9.091, 25.541], [6.758, 5.311, 24.154], [1.507, 10.238, 25.963], [9.768, 4.526, 22.033], [5.005, 10.238, 25.964], [1.503, 7.796, 25.916], [8.508, 4.984, 25.97], [3.302, 3.895, 17.817], [3.382, 2.387, 21.483], [6.756, 9.09, 25.543], [0.926, 6.188, 22.176], [1.506, 6.425, 24.446], [6.757, 0.058, 24.149], [3.254, 7.836, 23.96], [8.647, 6.469, 22.386], [0.314, 5.338, 15.38], [3.534, 2.836, 13.688], [8.139, 5.38, 12.481], [9.987, 3.434, 18.777], [7.356, 1.962, 13.095], [1.093, 3.526, 14.373], [0.577, 7.558, 19.954], [6.359, 2.195, 14.953], [0.191, 10.022, 16.286], [3.239, 5.615, 16.735], [0.145, 9.014, 18.266], [1.477, 4.442, 18.635], [2.28, 9.301, 18.359], [6.687, 5.757, 18.167], [8.996, 5.349, 14.384], [7.044, 9.595, 18.408], [7.582, 3.848, 18.282], [4.571, 9.254, 13.097], [1.293, 8.851, 14.916], [5.028, 7.984, 17.808], [0.762, 1.635, 15.702], [3.972, 9.553, 21.9], [6.63, 3.982, 13.017], [6.616, 1.604, 19.93], [5.09, 3.9, 14.672], [4.431, 10.4, 14.82], [5.988, 9.182, 21.262], [4.129, 6.951, 12.026], [6.12, 9.493, 15.865], [6.562, 2.042, 17.61]]}, "structure_after_r2SCAN": {"cell_angstrom": [10.5, 10.5, 31.0], "elements": "O Si Si Si O O O Si O O O Si Si O Si O Si Si Si O Si O O Si O O O Si Si O O O O O Si O O Si O O Si O O O O Si O O Si O O O O Si O Si O O O Si Si O O Si O O O O O O O O O O O O O O O Hf O O O Hf O O O Hf O O Hf O Hf O O O O Hf O O O Hf O O Hf O O Hf Hf Hf O O O Hf O Hf O O O O O Hf Hf Hf Hf O O O Hf Hf O O Hf O O O Hf Hf Hf O Hf O O O Bi O Bi Bi Bi O O O O O Bi O O Bi O O O O Bi O Bi Bi O O Bi Bi O O O Bi", "tags": "001111000001101110010001101001100011101001111100110101001111100011011110122121111112121212212111211222211221211221212212121221111222122211212221111111111111111111111111111111", "positions_angstrom": [[3.377, 3.662, 5.708], [4.443, 4.417, 6.691], [6.918, 6.204, 9.002], [4.424, 1.842, 11.163], [3.985, 4.674, 18.852], [1.476, 7.286, 11.821], [4.053, 10.207, 8.156], [3.452, 9.07, 7.153], [10.32, 10.194, 5.521], [0.429, 7.787, 6.804], [9.6, 4.135, 7.019], [4.96, 8.308, 11.923], [5.161, 10.185, 9.316], [0.727, 4.237, 5.064], [4.828, 9.348, 17.492], [5.302, 1.543, 12.483], [0.471, 8.352, 11.068], [1.226, 7.245, 8.153], [0.24, 4.218, 8.138], [2.21, 4.91, 12.574], [5.361, 7.169, 6.636], [0.87, 9.965, 7.976], [9.397, 2.346, 5.03], [7.836, 8.417, 11.144], [0.759, 1.309, 9.812], [4.699, 8.564, 6.249], [7.981, 2.005, 9.829], [9.644, 3.925, 5.432], [10.428, 0.563, 8.651], [0.939, 9.89, 11.493], [9.182, 10.264, 9.22], [4.219, 6.012, 6.569], [7.773, 5.666, 7.663], [6.551, 6.678, 5.644], [1.448, 0.958, 11.231], [7.818, 4.839, 9.94], [10.109, 3.69, 9.53], [0.819, 9.331, 6.476], [2.435, 8.596, 15.633], [2.749, 7.837, 7.991], [1.814, 3.294, 5.91], [7.686, 7.389, 9.919], [3.055, 0.966, 11.244], [4.871, 9.043, 10.456], [4.238, 3.415, 10.817], [2.674, 6.175, 11.634], [6.019, 4.172, 6.299], [0.948, 5.666, 8.249], [7.78, 0.391, 9.692], [6.676, 10.231, 8.706], [9.992, 1.498, 7.398], [9.412, 8.209, 11.64], [1.41, 1.772, 5.5], [4.246, 4.627, 9.702], [2.364, 9.515, 6.025], [7.235, 5.285, 6.154], [2.953, 5.548, 10.16], [5.194, 1.184, 9.926], [0.582, 7.896, 9.53], [1.836, 3.407, 13.147], [8.637, 3.488, 10.216], [4.112, 3.984, 8.216], [5.928, 7.349, 8.164], [10.37, 1.303, 5.816], [5.567, 5.53, 9.774], [1.126, 2.267, 12.187], [1.483, 3.366, 7.508], [7.594, 10.055, 11.101], [6.588, 7.985, 12.165], [8.669, 3.472, 11.871], [3.784, 0.128, 17.697], [8.346, 4.826, 5.037], [1.708, 4.459, 21.167], [2.167, 5.217, 24.168], [9.166, -0.034, 24.165], [1.375, 2.097, 16.994], [5.666, 7.744, 23.978], [4.026, 3.033, 16.809], [4.05, 3.591, 21.608], [0.447, 5.766, 20.129], [2.202, 6.593, 19.534], [-0.949, 2.894, 21.1], [8.181, 0.38, 19.644], [9.167, 3.743, 25.554], [5.492, 6.224, 20.229], [7.415, 2.449, 25.925], [0.08, 0.682, 19.353], [0.417, 1.08, 24.448], [2.607, 0.477, 20.405], [3.916, 7.702, 25.934], [2.167, 3.741, 25.551], [3.986, 6.535, 22.305], [3.918, 1.078, 24.448], [6.946, 3.868, 21.816], [-0.48, 9.569, 21.821], [1.262, 0.328, 14.421], [2.165, 2.49, 23.964], [-0.996, 0.877, 21.122], [7.376, 8.578, 21.121], [0.42, 4.889, 25.985], [2.167, -0.037, 24.162], [7.417, 6.335, 24.465], [0.416, 2.449, 25.919], [9.136, 3.981, 16.503], [6.464, 10.276, 20.328], [7.417, 10.146, 25.982], [9.168, 5.219, 24.172], [5.822, 7.394, 21.823], [9.166, 8.998, 25.56], [1.953, 0.7, 18.542], [0.185, 7.513, 16.835], [3.917, 2.448, 25.92], [9.159, 2.494, 23.967], [2.186, 7.439, 17.465], [3.917, 4.888, 25.984], [9.162, 7.86, 21.774], [9.158, 7.746, 23.979], [7.414, 7.703, 25.94], [3.865, 1.093, 22.383], [5.665, 2.492, 23.965], [0.754, 1.323, 22.268], [7.416, 1.082, 24.45], [5.694, 2.415, 21.834], [3.919, 6.33, 24.462], [5.668, 3.741, 25.553], [8.888, 5.12, 20.028], [2.341, 2.608, 19.399], [7.259, 0.966, 22.135], [3.502, 5.342, 20.754], [2.167, 8.997, 25.557], [5.669, 5.217, 24.17], [0.418, 10.144, 25.979], [8.761, 4.452, 21.974], [3.916, 10.144, 25.98], [0.414, 7.702, 25.932], [7.419, 4.89, 25.986], [2.355, 3.838, 17.773], [2.304, 2.365, 21.482], [5.667, 8.996, 25.56], [-0.167, 6.109, 22.15], [0.417, 6.332, 24.462], [5.668, -0.036, 24.165], [2.164, 7.742, 23.977], [7.567, 6.39, 22.386], [-0.199, 5.361, 15.468], [3.225, 2.806, 13.757], [7.709, 5.398, 12.383], [9.037, 3.445, 18.587], [7.073, 2.053, 13.378], [0.786, 3.608, 14.368], [-0.474, 7.564, 19.972], [5.903, 2.254, 15.195], [-0.467, 10.188, 16.354], [2.42, 5.57, 16.732], [-0.72, 9.219, 18.36], [0.496, 4.536, 18.495], [1.463, 9.208, 18.376], [5.681, 5.713, 18.212], [8.807, 5.77, 14.11], [6.056, 9.548, 18.516], [6.701, 3.822, 18.236], [4.392, 9.221, 13.092], [0.432, 8.864, 14.939], [4.135, 7.908, 17.802], [-0.008, 1.675, 15.418], [2.853, 9.571, 21.867], [6.344, 4.02, 13.292], [5.542, 1.576, 19.997], [4.63, 3.931, 14.818], [3.728, 10.27, 14.739], [4.873, 9.124, 21.287], [4.095, 6.899, 12.033], [5.311, 9.468, 15.954], [5.688, 1.976, 17.622]]}, "run_times": ["melt and quench of 2 cells with the learned potential PET-MAD, 64 runs (174 atoms): 2,103 to 5,799 s each on 4 vCPUs (AMD EPYC, Intel Xeon).", "r²SCAN relaxation, 127 runs (174 atoms): 125 to 728 s each on 16 vCPUs (AMD EPYC, Intel Xeon).", "HSE06 single point, 4 runs (174 atoms): 515 to 901 s each on 16 vCPUs (AMD EPYC)."]}